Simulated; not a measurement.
{"formula": "SiO2", "space_group": "Cmcm", "property": "phonon spectrum", "method": {"name": "harmonic phonons by finite displacements in r²SCAN", "program": "Our DFT code for the forces and phonopy 4.13 for the dynamical matrices, with our own scripts for the force constants, their interpolation and the sums", "known_error": "In our tests of r²SCAN, 11 of 136 crystals with a measured structure had an imaginary mode, and in 7 crystals whose lowest mode was at 20i to 73i cm⁻¹, VASP's lay within 9 cm⁻¹ of it. Those tests had phonopy's usual interpolation, and not this one, which hasn't been tested against measurement. It's least sure for the softest sound waves, which it can make too stiff or too soft, above all in layers, chains or molecules."}, "notes": ["The force constants are from frozen waves at 6 distinct wavevectors, on a superlattice that is at least 10 Å across.", "The LO–TO splitting is from Born charges and ε∞ found by perturbation theory in our DFT code with r²SCAN.", "The optical frequencies at Γ are without the shift of the longitudinal modes.", "The zone's boundary is listed only where a wave doubles the cell.", "A negative frequency is an imaginary one.", "Wavevectors q are in the reciprocal axes of the conventional cell. After ≡ comes the shortest equivalent one.", "The remaining notes are on the crystal's structure and ground state.", "The gap in r²SCAN is typically 20 to 30% too narrow, by our tests."], "caution": "Some of these results are doubtful; see the notes after them.", "structure": {"cell": {"a": 14.033, "b": 17.789, "c": 5.235}, "sites": [["Si", "4c", 0, 0.1221, 0.25], ["Si", "4c", 0, 0.7731, 0.25], ["Si", "8g", 0.2044, 0.0483, 0.25], ["Si", "8g", 0.2063, 0.7108, 0.25], ["O", "8d", 0.25, 0.25, 0], ["O", "8e", 0.2296, 0, 0], ["O", "8f", 0, 0.1743, 0.5002], ["O", "8g", 0.0923, 0.7197, 0.25], ["O", "8g", 0.0925, 0.0689, 0.25], ["O", "8g", 0.2312, 0.6229, 0.25]], "relaxed_in": "r²SCAN", "starting_structure": "a calculated one from the Materials Project"}, "values": {"has_imaginary_modes": true, "most_imaginary_frequency_cm-1": -78, "most_imaginary_at": "Γ", "highest_frequency_cm-1": 1287, "optical_frequencies_at_gamma_cm-1": [-78, -64, -59, -55, -54, -42, -41, -12, 38, 88, 92, 95, 100, 109, 112, 125, 175, 186, 187, 191, 192, 218, 228, 249, 253, 264, 269, 279, 289, 294, 295, 301, 318, 336, 340, 346, 360, 361, 365, 369, 373, 379, 381, 384, 390, 394, 394, 404, 406, 406, 411, 411, 415, 424, 432, 433, 438, 438, 516, 521, 523, 532, 551, 627, 683, 702, 734, 744, 749, 755, 756, 760, 766, 776, 786, 786, 788, 789, 792, 797, 798, 1105, 1106, 1109, 1116, 1116, 1116, 1119, 1119, 1121, 1121, 1127, 1128, 1128, 1199, 1210, 1217, 1220, 1234, 1235, 1238, 1249, 1254, 1262, 1266], "highest_longitudinal_frequency_at_gamma_cm-1": 1285, "frequencies_at_zone_boundary_cm-1": {"q = (1, 0, 0) ≡ (0, 1, 0)": [-78, -64, -60, -56, -55, -39, -39, -28, -23, 31, 44, 59, 72, 91, 117, 118, 136, 144, 153, 157, 159, 180, 188, 188, 203, 218, 233, 238, 248, 279, 284, 294, 295, 299, 313, 317, 325, 328, 340, 356, 362, 368, 370, 382, 389, 390, 392, 394, 395, 395, 402, 404, 404, 406, 419, 421, 427, 434, 434, 438, 482, 507, 508, 520, 534, 584, 640, 646, 704, 735, 749, 756, 759, 760, 762, 767, 776, 785, 787, 788, 788, 788, 793, 798, 1105, 1106, 1110, 1116, 1116, 1119, 1119, 1120, 1126, 1127, 1127, 1128, 1199, 1210, 1214, 1220, 1229, 1232, 1237, 1247, 1248, 1255, 1257, 1287], "q = (1/2, 1/2, 0)": [-68, -64, -60, -56, -49, -48, -35, -26, 27, 33, 70, 82, 82, 95, 110, 114, 120, 120, 126, 130, 150, 184, 186, 205, 223, 229, 232, 242, 264, 270, 276, 288, 298, 304, 306, 309, 340, 344, 346, 349, 355, 367, 370, 372, 383, 391, 391, 393, 396, 402, 402, 402, 408, 417, 418, 419, 427, 431, 432, 433, 473, 500, 522, 530, 534, 565, 634, 667, 714, 726, 748, 751, 752, 756, 764, 764, 778, 781, 787, 788, 789, 793, 798, 802, 1106, 1107, 1114, 1116, 1116, 1117, 1119, 1119, 1125, 1126, 1128, 1128, 1201, 1205, 1213, 1223, 1230, 1231, 1235, 1245, 1249, 1251, 1269, 1280], "q = (0, 0, 1/2)": [-41, -41, 21, 21, 39, 39, 98, 98, 123, 123, 124, 124, 153, 153, 165, 165, 195, 195, 206, 206, 221, 221, 252, 252, 267, 267, 285, 285, 297, 297, 300, 300, 307, 307, 310, 310, 324, 324, 330, 330, 337, 337, 348, 348, 357, 357, 368, 368, 385, 385, 402, 402, 407, 407, 419, 419, 433, 433, 437, 437, 532, 532, 538, 538, 542, 542, 625, 625, 643, 643, 689, 689, 778, 778, 782, 782, 783, 783, 784, 784, 794, 794, 802, 802, 1106, 1106, 1109, 1109, 1116, 1116, 1120, 1120, 1125, 1125, 1126, 1126, 1225, 1225, 1230, 1230, 1243, 1243, 1250, 1250, 1251, 1251, 1263, 1263], "q = (1, 0, 1/2)": [-33, -33, -32, -32, -10, -10, 82, 82, 96, 96, 120, 120, 151, 151, 178, 178, 203, 203, 226, 226, 240, 240, 251, 251, 268, 268, 284, 284, 297, 297, 299, 299, 305, 305, 310, 310, 320, 320, 326, 326, 331, 331, 351, 351, 355, 355, 365, 365, 380, 380, 396, 396, 412, 412, 428, 428, 430, 430, 433, 433, 512, 512, 552, 552, 566, 566, 622, 622, 625, 625, 693, 693, 780, 780, 781, 781, 783, 783, 786, 786, 796, 796, 799, 799, 1106, 1106, 1109, 1109, 1116, 1116, 1120, 1120, 1125, 1125, 1126, 1126, 1224, 1224, 1230, 1230, 1240, 1240, 1252, 1252, 1254, 1254, 1260, 1260], "q = (1/2, 1/2, 1/2)": [-16, -16, 18, 18, 70, 70, 72, 72, 98, 98, 118, 118, 153, 153, 164, 164, 191, 191, 214, 214, 246, 246, 258, 258, 268, 268, 276, 276, 296, 296, 300, 300, 310, 310, 314, 314, 317, 317, 326, 326, 331, 331, 336, 336, 360, 360, 371, 371, 390, 390, 396, 396, 418, 418, 422, 422, 428, 428, 433, 433, 516, 516, 539, 539, 583, 583, 589, 589, 660, 660, 682, 682, 777, 777, 779, 779, 784, 784, 788, 788, 793, 793, 802, 802, 1106, 1106, 1108, 1108, 1118, 1118, 1118, 1118, 1125, 1125, 1126, 1126, 1225, 1225, 1228, 1228, 1245, 1245, 1247, 1247, 1254, 1254, 1261, 1261]}, "dispersion_cm-1": {"(ζ, 0, 0)": {"ζ = 0": [-78, -65, -59, -55, -54, -42, -41, -12, 0, 0, 0, 38, 88, 92, 95, 100, 109, "…", 1238, 1249, 1262, 1266, 1275], "ζ = 1/2*": [-77, -63, -58, -57, -55, -43, -28, 11, 35, 42, 52, 72, 75, 77, 95, "…", 1246, 1250, 1253, 1262, 1282], "ζ = 1": [-78, -64, -60, -56, -55, -39, -39, -28, -23, 31, 44, 59, 72, 91, 117, 118, "…", 1247, 1248, 1255, 1257, 1287]}, "(0, ζ, 0)": {"ζ = 0": [-78, -65, -59, -55, -54, -42, -41, -12, 0, 0, 0, 38, 88, 92, 95, 100, 109, "…", 1243, 1249, 1254, 1262, 1285], "ζ = 1/2*": [-66, -64, -61, -55, -50, -47, -29, 16, 27, 39, 55, 55, 64, 65, 86, "…", 1242, 1247, 1253, 1262, 1286], "ζ = 1": [-78, -64, -60, -56, -55, -39, -39, -28, -23, 31, 44, 59, 72, 91, 117, 118, "…", 1247, 1248, 1255, 1257, 1287]}, "(0, 0, ζ)": {"ζ = 0": [-78, -65, -59, -55, -54, -42, -41, -12, 0, 0, 0, 38, 88, 92, 95, 100, 109, "…", 1249, 1254, 1262, 1266, 1271], "ζ = 1/4*": [-28, -3, 37, 39, 42, 48, 65, 83, 84, 87, 123, 127, 130, 147, 148, "…", 1250, 1253, 1256, 1259, 1270], "ζ = 1/2": [-41, -41, 21, 21, 39, 39, 98, 98, 123, 123, 124, 124, 153, 153, 165, 165, 195, 195, 206, 206, 221, 221, 252, 252, 267, 267, 285, 285, 297, 297, "…", 1230, 1230, 1243, 1243, 1250, 1250, 1251, 1251, 1263, 1263]}}, "density_of_states": {"bin_width_cm-1": 100, "percent_of_modes": [7, 9, 11, 16, 10, 5, 3, 11, 1, 0, 0, 11, 11], "percent_imaginary": 3.0}, "mean_frequency_cm-1": null, "zero_point_energy_meV_per_atom": null, "vibrational_entropy_J_per_K_mol_atoms": null, "isochoric_heat_capacity_J_per_K_mol_atoms": null}, "measured": ["Measured on SiO2 (P42/mnm): highest zone-centre phonon 966.2 cm⁻¹ (Raman).", "Measured on SiO2 (rutile (stishovite), P42/mnm): highest zone-centre phonon 967 cm⁻¹ (Raman scattering)."], "ground_state": {"method": "r²SCAN", "program": "our DFT code", "energy_above_hull_meV_per_atom": 20, "magnetic_order": "none"}, "notes_on_the_results": {"notes": ["For the interpolation, each force constant, apart from the dipoles' part, which is summed by Ewald's method, is shared among its pair's periodic images, with weights that fall as the seventh power of their distance, and the shares are then adjusted to meet Born and Huang's conditions of rotational invariance and zero stress. That leaves the modes at the superlattice's own wavevectors as they were calculated.", "There are imaginary modes at 6 of the 6 wavevectors that were calculated. The lowest calculated mode is 78i cm⁻¹ at Γ. It has 100% of its kinetic energy on O. O moves furthest. So the crystal would distort at 0 K, unless zero-point motion prevents it. Heat can make such a structure stable, which harmonic phonons can't show.", "The sums over the modes don't count as values, since they need every mode to be real. With every imaginary mode, which is 3.0% of all, taken as a real one of the same size, the sums over the zone give a mean frequency of 558 cm⁻¹, a zero-point energy of 103.8 meV per atom, and at 298 K an entropy of 16.3 and a heat capacity of 14.9 J/(K·mol of atoms). The lowest gap in the spectrum runs from 440 to 460 cm⁻¹.", "The dispersion's lines are in the reciprocal axes of the conventional cell, and run from Γ up to the wave that doubles the primitive cell. A point with * is interpolated, which is least sure for the lowest branches, and can make a real mode imaginary, or an imaginary one real. At ζ = 0 the longitudinal modes have their shift for that direction. Only the lowest and the highest modes are listed, and … stands for the rest.", "The remaining notes are on the crystal's structure and ground state.", "The crystal lies 20 meV per atom above another structure of this formula, a measured one (COD 9005017) in space group P3_221."]}, "run_times": {"this_property": ["Our DFT code, r²SCAN single point (36 atoms, 24 k-points): 34 s on 4 vCPUs (AMD EPYC).", "Our DFT code, r²SCAN single point, 149 runs: from 8 s (36 atoms, 24 k-points) to 35 s (72 atoms, 12 k-points) on 16 vCPUs (AMD EPYC), summing to 51 min.", "Our DFT code, r²SCAN DFPT permittivity and Born charges with their ground state (36 atoms, 16 k-points, further k-points of its own for the field's response): 26 s on 16 vCPUs (AMD EPYC).", "phonopy, phonon spectrum and thermal properties from given force constants (36 atoms): 7 s on 4 vCPUs (AMD EPYC).", "phonopy, phonon spectrum and thermal properties from given force constants (36 atoms): 96 s on 1 vCPU (Intel Xeon).", "phonopy, phonon density of states from given force constants (36 atoms): 14 s on 1 vCPU (Intel Xeon).", "phonopy, phonon dispersion from given force constants (36 atoms): 2 s on 1 vCPU (Intel Xeon).", "Together these used 14 vCPU-hours."]}}